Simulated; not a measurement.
{"fragment": "Br2", "formula": "Br2", "face": "tetragonal MoSi₂(112)", "about": "Part of a network of reactions for the thermal atomic layer deposition of MoSi2 on itself. The slab was cut from the crystal at rev-vdW-DF2's lattice (a = 3.215, c = 7.867 Å), and is 8.3 Å thick, with its lowest 57% of atoms held and Si outermost. In rev-vdW-DF2 it had the lowest surface energy of 19 endings of 9 low-index faces that aren't polar, each in its smallest cell, at chemical potentials midway between those of the film's equilibria with its two neighbouring solids. In rev-vdW-DF2's tests of this slab with Cl, CO and an adatom, a finer k-mesh than the energies' moved an energy of adsorption by up to 0.02 eV (1.8%), a wider cell (where the site was the same) by 0.03 eV (2.3%), and more held layers by 0.09 eV (7.4%), where the percentages are of those energies' mean size. Its outer atoms shift off their symmetric places, in patterns that lie within 0.02 eV a cell of one another. The film is taken to be this form of the crystal, though it may grow in another, or be amorphous.", "method": "Plane-wave PAW DFT. rev-vdW-DF2 made the structures and vibrations, from starts that learned potentials proposed, and r²SCAN+rVV10, optB88-vdW and RPBE are single points on those structures. optB88-vdW is close kin to rev-vdW-DF2, so their agreement shows little, and RPBE has no dispersion, so it binds large fragments too weakly. A star marks what is adsorbed. Each fragment is alone in its cell on a clean face, where a film that grows is crowded and rough. Energies are electronic, with no zero-point energy unless they say so. The slab is Mo24Si60, with its lowest 48 atoms held, in a cell of 1.24 nm² by 25 Å, with a dipole correction. Its k-mesh is 2×2 shifted for structures and 3×3 for energies, which are extrapolated from a Gaussian smearing of 0.2 eV. Each energy had a search for lower electronic states. rev-vdW-DF2's also tested for a magnet, and the other methods have spin only where it found one. Free molecules and solids were relaxed in rev-vdW-DF2 too, in cells and meshes of their own, and each method has one cutoff for them and the slab. Atoms count as bonded within 1.22 times the sum of their covalent radii plus 0.1 Å, and hollows of different stacking aren't told apart. Wavenumbers are with the slab held still, so by the reduced mass the stretch of a bond to one of its atoms is too low, by up to about half where that atom is much the lighter.", "search": "The learned potential PET-MAD relaxed 40 starts, which were made by docking it at random sites. It then tried 16 changes to the lowest. Another learned potential relaxed 48 more starts. DFT relaxed 4 of the proposed structures.", "known_errors": ["Against 9 binding energies of H, O and small molecules on Ru, Rh and Ir, derived from measurements, the mean absolute error was 0.33 eV (29% of the mean size) in rev-vdW-DF2, 0.49 (43%) in r²SCAN+rVV10, 0.33 (29%) in optB88-vdW and 0.29 (25%) in RPBE. In rev-vdW-DF2, all of them were too strong. RPBE's error is mostly that of NH₃ and two alkanes, which it binds too weakly or not at all. In rev-vdW-DF2, 7 differences between them of over 0.2 eV (0.61 on average) were 25% off, and 100% had the right sign. So rev-vdW-DF2 missed our pass mark (0.2 eV and 25%, with differences under 50% off and 85% right in sign). Trends between faces are barely tested. No measured case had a halogen, a precursor or a large ligand, or was on Mo or a compound.", "A random 75 early fragments were searched again, about three times as hard and from another seed. In rev-vdW-DF2 that found a state over 0.1 eV lower (3% of a mean formation energy) in 6 of them, by at most 0.8 eV. The larger ones among them had had about 50 to 65 starts on PET-MAD, where later ones have 112."], "first_starts_that_became_something_else_on_PET-MAD": {"2 Br*": 36}, "adsorption_energy_eV": {"reaction": "Br2(g) → Br2*", "rev-vdW-DF2": -1.44, "r²SCAN+rVV10": -1.57, "optB88-vdW": -1.49, "RPBE": -1.0, "range": "0.57 eV, 41% of their mean size (0.13 eV without RPBE)", "signs": "agree"}, "formation_energy_eV": {"reaction": "2 HBr(g) → Br2* + H2(g)", "rev-vdW-DF2": -0.55, "r²SCAN+rVV10": -0.52, "optB88-vdW": -0.67, "RPBE": -0.05, "range": "0.62 eV, 139% of their mean size (0.15 eV without RPBE)", "signs": "agree"}, "desorption": {"about": "Whole, by detailed balance with an ideal gas, assuming that every collision sticks with no barrier, on 15 sites a nm². It may react sooner. The adsorbate's atoms vibrate harmonically on a rigid slab, with imaginary modes and those under 50 cm⁻¹ raised to that, which understates the entropy of what is loosely bound.", "°C": [200, 300, 400], "rev-vdW-DF2_zero_point_change_on_adsorbing_eV": 0.01, "free_energy_of_adsorption_at_10_Pa_eV": {"rev-vdW-DF2": [-0.32, -0.1, 0.12], "r²SCAN+rVV10": [-0.45, -0.23, -0.01], "optB88-vdW": [-0.37, -0.15, 0.07], "RPBE": [0.11, 0.34, 0.56]}, "log10_rate_constant_per_s": {"rev-vdW-DF2": [0.4, 2.9, 4.7], "r²SCAN+rVV10": [-1.0, 1.7, 3.7], "optB88-vdW": [-0.1, 2.5, 4.3], "RPBE": [5.0, 6.7, 7.9], "range": [6.0, 5.0, 4.2], "range_without_RPBE": [1.4, 1.2, 1.0]}}, "in_rev-vdW-DF2": {"bonded": "Br to 1 Si", "bonds_to_the_slab_Å": {"Br2–Si(s)": [2.3]}, "own_bonds_Å": {"Br1–Br2": 2.73}, "bader_charge_e": -0.74, "bader_charges_e": {"Br1": -0.35, "Br2": -0.38}, "work_function_eV": {"clean": 4.58, "with_it": 5.87}, "largest_move_of_a_slab_atom_Å": 0.17, "wavenumbers_cm-1": "8 10 39 64 130 179", "structure_Å": "Br1 0.00 0.00 4.40; Br2 0.82 0.87 1.95; Si(s) 0.27 -0.12 -0.05"}, "run_times": ["a search for a fragment's poses with the learned potential PET-MAD (86 atoms): 236 s on 16 vCPUs (AMD EPYC).", "relaxations with a learned potential, and not DFT (86 atoms): 3 s on one shared H100.", "rev-vdW-DF2 relaxation of a slab, 5 runs (84 to 86 atoms): 23 to 169 s each on 16 vCPUs (AMD EPYC, Intel Xeon).", "rev-vdW-DF2 single point on a slab, with a search for lower electronic states, 3 runs (84 to 86 atoms): 16 to 253 s each on 16 vCPUs (AMD EPYC).", "r²SCAN+rVV10 single point on a slab, with a search for lower electronic states, 2 runs (84 to 86 atoms): 92 to 143 s each on 16 vCPUs (AMD EPYC).", "optB88-vdW single point on a slab, with a search for lower electronic states, 2 runs (84 to 86 atoms): 29 to 54 s each on 16 vCPUs (AMD EPYC).", "RPBE single point on a slab, with a search for lower electronic states, 2 runs (84 to 86 atoms): 39 to 41 s each on 16 vCPUs (AMD EPYC).", "rev-vdW-DF2 force constants of an adsorbate by finite differences in the DFT code (86 atoms): 188 s on 16 vCPUs (AMD EPYC)."]}